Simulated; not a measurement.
{"formula": "ZrIn", "space_group": "P4/mmm", "property": "optical response and colour of a metal", "method": {"name": "r²SCAN", "program": "dft", "known_error": "In our tests on 21 metals, its reflectance near 633 nm missed the measured one by 4 percentage points in the median, but by 19 to 28 in copper, TiN and AuAl₂, and in an earlier test by 38 in VN."}, "notes": ["The spectrum is that of independent particles, without local fields or spin–orbit coupling. The free electrons' damping isn't calculated, but taken as 0.1 eV. The transitions between bands are smeared by 0.1 eV, and their lifetimes, which would smooth peaks and dips, are left out.", "A reflectance is a flat surface's at normal incidence, and the colour is that of its mirror reflection in daylight. They and ε are means over polarisations. The film is free-standing and has that mean ε, and the sunlight is AM1.5G. The sphere is far smaller than the wavelength, and a value for a range is a mean over photon energy. The dip is the lowest clear local minimum from 390 to 750 nm, and its place is only rough.", "The lowest plasmon is taken as the first energy at which ε₁ rises through zero with an ε₂ under 2, or under 5 if that zero is sharp. The strongest peak of energy loss can lie far higher. Over 8 eV ε₁ often grazes zero, so the plasmon can be many eV wide, and another zero could have counted. Its energy hasn't been tested against measurement."], "values": {"unscreened_plasma_energy_of_free_electrons_eV": 5.05, "least_unscreened_plasma_energy_over_polarisations_eV": 4.11, "polarisation_of_plasmon_and_onset": "across c", "lowest_plasmon_eV": 14.33, "interband_onset_eV": null, "reflectance_percent": {"450 nm": 45, "550 nm": 44, "633 nm": 48, "650 nm": 48}, "permittivity_at_633_nm": {"ε1": 3.0, "ε2": 17}, "dip_in_reflectance": {"wavelength_nm": 520, "reflectance_percent": 43}, "interband_ε2": {"0.5 eV": 19, "0.75 eV": 15, "1 eV": 13, "1.25 eV": 21, "1.5 eV": 19, "2 eV": 16, "3 eV": 16, "5 eV": 13}, "colour_CIELAB": {"L*": 73, "a*": 4, "b*": 0, "C*": 4}, "sunlight_absorbed_by_an_opaque_piece_percent": 48, "daylight_through_a_10_nm_film_percent": 30, "width_of_hyperbolic_range_eV": 0.0, "absorption_of_a_small_sphere_in_water_um2_per_um3": {"400 to 700 nm": 14, "700 to 1350 nm": 6.8}, "mean_interband_ε2_from_800_to_2500_nm": 17}, "structure": {"cell": {"a": 3.146, "c": 4.432}, "sites": [["Zr", "1a", 0, 0, 0], ["In", "1d", 0.5, 0.5, 0.5]], "relaxed_in": "r²SCAN", "starting_structure": "a calculated one from the Materials Project"}, "ground_state": {"method": "r²SCAN", "program": "dft", "energy_above_hull_meV_per_atom": 0, "magnetic_order": "none"}, "notes_on_the_results": {"notes": ["The free electrons' plasma energy is 5.05 eV (5.5 across c and 4.1 along c). The plasmon is given for light polarised across c, where the crystal conducts best. That polarisation's ε₁ first rises through zero at 1.21 eV, but with an ε₂ of 17 that is too damped to count as a plasmon. The lowest zero that is sharp, or has little loss, is the plasmon at 14.33 eV.", "Up to 8 eV, the mean ε₂ of the transitions between bands has local peaks of 20 at 0.5 eV, 20 at 1.3 eV, 16 at 3.0 eV and 13 at 4.9 eV. For light polarised across c, the ε₂ of the transitions between bands is already over 1 at 0.3 eV, the lowest energy that is looked at, so no onset is given. A clear window, in which it stays under 1 just above the plasmon, is looked for only where the plasmon lies under 5 eV.", "The absorption of a small sphere of it in water has no strong, clear peak between 0.5 and 5 eV, but rises to 38 μm² per μm³ by 5 eV. The sphere's plasmon needs ε₁ near −3.5 and a small ε₂.", "From 3.82 eV to 4.40 eV, ε₁ is negative for one polarisation and positive for another, and that is the widest of several such stretches. But to count as hyperbolic it has to be larger in size than ε₂ in both, and no such range is 0.05 eV wide. Within that stretch it comes nearest at 4.15 eV, where ε is −1.5 + 13i across c and 1.2 + 10i along c."]}, "run_times": {"this_property": ["r²SCAN single point with independent-particle optics (2 atoms, 1,372 k-points, 32 bands, k·p interpolation between the k-points): 23 s on 4 vCPUs (AMD EPYC)."]}}